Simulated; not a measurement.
{"material": "Ni(001) on O-ended PtCoO₂(01−11) (delafossite structure)", "family": "metal films on metallic oxides", "design": {"metal": "Ni(001)", "substrate": "PtCoO2(01-11):O"}, "interface": "Ni(001) on O-ended PtCoO₂(01−11) (delafossite structure)", "metal_structure": "fcc", "model": "A clean film on a clean face, at 0 K. It is strained to a common cell with at least six of its atoms to a layer, and never to a smaller one or a multiple of that, even where the two lattices match, so it usually meets the face at many different sites. The work of adhesion is the work to part them, or twice the metal's surface energy if that is less. The contact angle follows from it by the Young–Dupré equation.", "method": "r²SCAN+rVV10 with PAW at 450 eV, in the DFT code. The learned potential PET-MAD searched for the face's reconstruction and the film's placing, and DFT relaxed the lowest that it found, with the ceramic's lower half held and the film's outer layers rigid. There is no dipole correction. Each material's crystal and surface energy, and an insulator's band edges, were calculated once beforehand, and aren't among this design's timed runs.", "check_against_measurements": {"summary": "No measurement of wetting was found for these crystals, so the values are unchecked. On insulating oxides and halides, the same method's changes were 0.73 J/m² off, against 0.84 for predicting none.", "properties": {}}, "warnings": ["This face's ending names its highest atoms, or an ionic crystal's highest cation, which needn't make up its whole outer plane.", "The pair was screened for reactions by a potential with no spin, which can miss this metal's."], "caution": "Some of these results are doubtful; see the notes after them.", "work_of_adhesion_J_per_m2": 2.89, "work_to_part_J_per_m2": 2.89, "work_to_part_before_sides_relax_J_per_m2": 3.49, "work_to_part_by_PET_MAD_J_per_m2": 2.42, "given_back_as_sides_relax_J_per_m2": {"film": 0.34, "ceramic": 0.26}, "contact_angle_degrees": 90, "metal_surface_energy_J_per_m2": 2.91, "ceramic_surface_energy_mean_of_both_faces_J_per_m2": 2.37, "first_layer_above_highest_ceramic_atom_angstrom": 1.33, "first_layer_to_nearest_ceramic_atom": {"Ni–Co": {"least_angstrom": 2.44, "mean_angstrom": 3.12, "film_atoms": 16, "film_atoms_near_the_least": 5, "near_means_within_angstrom": 0.35}, "Ni–O": {"least_angstrom": 1.81, "mean_angstrom": 2.39, "film_atoms": 16, "film_atoms_near_the_least": 8, "near_means_within_angstrom": 0.35}, "Ni–Pt": {"least_angstrom": 2.4, "mean_angstrom": 2.91, "film_atoms": 16, "film_atoms_near_the_least": 8, "near_means_within_angstrom": 0.35}}, "in_the_top_angstrom_of_a_cell_of_the_bare_face": "3 O, 1 Pt and 1 Co", "area_angstrom2": 100.8, "film_principal_strains": [0.0485, 0.0003], "angle_as_laid_between_film_shortest_in_plane_bond_and_face_shortest_repeat_degrees": 27.0, "k_mesh": [5, 2, 1], "crystals": ["PtCoO₂ is indexed in R-3m, with a = 2.811 Å, c = 17.763 Å, as DFT relaxed it. It started from the Materials Project's entry mp-19210, which PET-MAD relaxed first."], "structure_relaxed_by_PET_MAD": {"cell_angstrom": [[0.439, -5.606, 0.0], [17.765, 2.803, 0.0], [0.0, 0.0, 25.793]], "elements": ["Co", "Co", "O", "O", "Pt", "Pt", "O", "O", "Co", "Co", "O", "O", "Pt", "Pt", "O", "O", "Co", "Co", "O", "O", "Pt", "Pt", "O", "O", "Co", "Co", "O", "O", "Pt", "Pt", "O", "O", "Co", "Co", "O", "O", "Pt", "Pt", "O", "O", "Co", "Co", "O", "O", "Pt", "Pt", "O", "O", "Co", "Co", "O", "O", "Pt", "Pt", "O", "O", "Co", "Co", "O", "O", "Pt", "Pt", "O", "O", "Co", "Co", "O", "O", "Pt", "Pt", "O", "O", "Co", "Co", "O", "O", "Pt", "Pt", "O", "O", "Co", "Co", "O", "O", "Pt", "Pt", "O", "O", "Ni", "Ni", "Ni", "Ni", "Ni", "Ni", "Ni", "Ni", "Ni", "Ni", "Ni", "Ni", "Ni", "Ni", "Ni", "Ni", "Ni", "Ni", "Ni", "Ni", "Ni", "Ni", "Ni", "Ni", "Ni", "Ni", "Ni", "Ni", "Ni", "Ni", "Ni", "Ni", "Ni", "Ni", "Ni", "Ni", "Ni", "Ni", "Ni", "Ni", "Ni", "Ni", "Ni", "Ni", "Ni", "Ni", "Ni", "Ni", "Ni", "Ni", "Ni", "Ni", "Ni", "Ni", "Ni", "Ni", "Ni", "Ni", "Ni", "Ni", "Ni", "Ni", "Ni", "Ni"], "positions_angstrom": [[9.431, -3.489, 5.5], [9.211, -0.686, 5.5], [14.099, 1.105, 5.539], [14.318, -1.698, 5.539], [12.17, 0.954, 5.855], [12.39, -1.849, 5.855], [10.164, 0.798, 6.032], [10.384, -2.005, 6.032], [15.411, -3.022, 6.208], [15.191, -0.22, 6.208], [2.602, -4.026, 6.358], [2.383, -1.223, 6.358], [0.674, -4.178, 6.679], [0.455, -1.375, 6.679], [16.217, 1.271, 6.847], [16.437, -1.532, 6.847], [3.262, 0.256, 7.014], [3.482, -2.547, 7.014], [8.669, -3.55, 7.162], [8.45, -0.747, 7.162], [6.712, -3.704, 7.443], [6.492, -0.901, 7.443], [4.732, -3.859, 7.647], [4.512, -1.056, 7.647], [9.426, 0.739, 7.807], [9.646, -2.063, 7.807], [14.764, -3.073, 7.95], [14.544, -0.27, 7.95], [12.799, -3.226, 8.217], [12.579, -0.424, 8.217], [10.829, -3.38, 8.471], [10.61, -0.578, 8.471], [15.505, 1.216, 8.6], [15.725, -1.587, 8.6], [2.624, 0.206, 8.758], [2.844, -2.597, 8.758], [0.658, 0.052, 9.023], [0.878, -2.751, 9.023], [16.894, -2.905, 9.287], [16.674, -0.103, 9.287], [4.023, -3.915, 9.418], [3.803, -1.112, 9.418], [8.696, 0.682, 9.549], [8.916, -2.121, 9.549], [6.727, 0.527, 9.82], [6.947, -2.275, 9.82], [4.756, 0.375, 10.138], [4.978, -2.425, 10.135], [10.073, -3.438, 10.255], [9.851, -0.637, 10.256], [14.719, 1.149, 10.313], [14.942, -1.655, 10.312], [12.744, 1.002, 10.612], [12.965, -1.807, 10.614], [10.782, 0.85, 10.957], [11.006, -1.956, 10.95], [16.108, -2.974, 10.96], [15.889, -0.173, 10.96], [3.322, -3.963, 11.175], [3.097, -1.16, 11.175], [1.31, -4.145, 11.294], [1.085, -1.327, 11.3], [16.844, 1.313, 11.587], [17.075, -1.493, 11.572], [4.038, 0.335, 11.965], [4.266, -2.477, 11.964], [9.331, -3.49, 12.02], [9.104, -0.704, 12.027], [7.374, -3.643, 12.325], [7.151, -0.831, 12.37], [5.443, -3.796, 12.7], [5.199, -0.966, 12.723], [10.016, 0.781, 12.76], [10.253, -2.02, 12.768], [15.312, -3.04, 12.668], [15.085, -0.255, 12.662], [13.375, -3.164, 13.057], [13.134, -0.359, 12.996], [11.402, -3.346, 13.438], [11.171, -0.526, 13.398], [16.027, 1.224, 13.318], [16.261, -1.568, 13.317], [3.142, 0.169, 13.561], [3.368, -2.601, 13.527], [1.204, 0.051, 13.602], [1.439, -2.745, 13.524], [17.429, -2.894, 13.816], [17.219, -0.094, 13.845], [7.967, -7.252, 14.845], [8.567, -4.84, 14.8], [9.646, -2.621, 15.124], [10.918, -5.923, 15.102], [11.955, -3.623, 15.205], [13.017, -1.389, 15.255], [14.321, -4.66, 15.131], [15.208, -2.379, 15.327], [16.634, -5.716, 15.381], [17.616, -3.409, 15.534], [18.674, -1.16, 15.565], [19.998, -4.394, 15.58], [21.172, -2.152, 15.293], [21.876, 0.17, 15.168], [23.584, -3.441, 14.682], [6.25, -3.768, 14.707], [5.809, -2.102, 16.749], [7.097, -5.479, 16.685], [7.97, -3.231, 16.728], [9.348, -6.518, 16.783], [10.288, -4.263, 16.815], [11.262, -1.94, 16.86], [12.659, -5.282, 16.842], [13.59, -3.027, 16.914], [14.551, -0.698, 16.921], [15.897, -4.048, 16.951], [16.872, -1.749, 16.992], [18.298, -5.09, 17.018], [19.339, -2.784, 17.035], [20.368, -0.541, 16.957], [21.796, -3.821, 16.894], [22.729, -1.544, 16.822], [7.802, -7.108, 18.559], [8.748, -4.831, 18.559], [9.693, -2.554, 18.559], [11.078, -5.882, 18.559], [12.024, -3.605, 18.559], [12.969, -1.328, 18.559], [14.354, -4.656, 18.559], [15.3, -2.379, 18.559], [16.685, -5.707, 18.559], [17.63, -3.43, 18.559], [18.576, -1.152, 18.559], [19.961, -4.481, 18.559], [20.906, -2.203, 18.559], [21.852, 0.074, 18.559], [23.237, -3.254, 18.559], [6.417, -3.78, 18.559], [5.725, -2.116, 20.293], [7.11, -5.444, 20.293], [8.055, -3.167, 20.293], [9.44, -6.495, 20.293], [10.386, -4.218, 20.293], [11.331, -1.941, 20.293], [12.716, -5.269, 20.293], [13.662, -2.992, 20.293], [14.607, -0.714, 20.293], [15.992, -4.043, 20.293], [16.938, -1.766, 20.293], [18.323, -5.094, 20.293], [19.268, -2.816, 20.293], [20.214, -0.539, 20.293], [21.598, -3.868, 20.293], [22.544, -1.59, 20.293]]}, "structure_relaxed_by_DFT": {"cell_angstrom": [[0.439, -5.606, 0.0], [17.765, 2.803, 0.0], [0.0, 0.0, 25.793]], "elements": ["Co", "Co", "O", "O", "Pt", "Pt", "O", "O", "Co", "Co", "O", "O", "Pt", "Pt", "O", "O", "Co", "Co", "O", "O", "Pt", "Pt", "O", "O", "Co", "Co", "O", "O", "Pt", "Pt", "O", "O", "Co", "Co", "O", "O", "Pt", "Pt", "O", "O", "Co", "Co", "O", "O", "Pt", "Pt", "O", "O", "Co", "Co", "O", "O", "Pt", "Pt", "O", "O", "Co", "Co", "O", "O", "Pt", "Pt", "O", "O", "Co", "Co", "O", "O", "Pt", "Pt", "O", "O", "Co", "Co", "O", "O", "Pt", "Pt", "O", "O", "Co", "Co", "O", "O", "Pt", "Pt", "O", "O", "Ni", "Ni", "Ni", "Ni", "Ni", "Ni", "Ni", "Ni", "Ni", "Ni", "Ni", "Ni", "Ni", "Ni", "Ni", "Ni", "Ni", "Ni", "Ni", "Ni", "Ni", "Ni", "Ni", "Ni", "Ni", "Ni", "Ni", "Ni", "Ni", "Ni", "Ni", "Ni", "Ni", "Ni", "Ni", "Ni", "Ni", "Ni", "Ni", "Ni", "Ni", "Ni", "Ni", "Ni", "Ni", "Ni", "Ni", "Ni", "Ni", "Ni", "Ni", "Ni", "Ni", "Ni", "Ni", "Ni", "Ni", "Ni", "Ni", "Ni", "Ni", "Ni", "Ni", "Ni"], "positions_angstrom": [[9.431, -3.489, 5.5], [9.211, -0.686, 5.5], [14.099, 1.105, 5.539], [14.318, -1.698, 5.539], [12.17, 0.954, 5.855], [12.39, -1.849, 5.855], [10.164, 0.798, 6.032], [10.384, -2.005, 6.032], [15.411, -3.022, 6.208], [15.191, -0.22, 6.208], [2.602, -4.026, 6.358], [2.383, -1.223, 6.358], [0.674, -4.178, 6.679], [0.455, -1.375, 6.679], [16.217, 1.271, 6.847], [16.437, -1.532, 6.847], [3.262, 0.256, 7.014], [3.482, -2.547, 7.014], [8.669, -3.55, 7.162], [8.45, -0.747, 7.162], [6.712, -3.704, 7.443], [6.492, -0.901, 7.443], [4.732, -3.859, 7.647], [4.512, -1.056, 7.647], [9.426, 0.739, 7.807], [9.646, -2.063, 7.807], [14.764, -3.073, 7.95], [14.544, -0.27, 7.95], [12.799, -3.226, 8.217], [12.579, -0.424, 8.217], [10.829, -3.38, 8.471], [10.61, -0.578, 8.471], [15.505, 1.216, 8.6], [15.725, -1.587, 8.6], [2.624, 0.206, 8.758], [2.844, -2.597, 8.758], [0.658, 0.052, 9.023], [0.878, -2.751, 9.023], [16.894, -2.905, 9.287], [16.674, -0.103, 9.287], [4.023, -3.915, 9.418], [3.803, -1.112, 9.418], [8.696, 0.682, 9.549], [8.916, -2.121, 9.549], [6.727, 0.527, 9.82], [6.947, -2.275, 9.82], [4.762, 0.375, 10.13], [4.986, -2.427, 10.124], [10.078, -3.435, 10.254], [9.857, -0.636, 10.255], [14.719, 1.146, 10.315], [14.941, -1.658, 10.315], [12.744, 1.006, 10.604], [12.967, -1.808, 10.607], [10.793, 0.851, 10.931], [11.018, -1.954, 10.934], [16.112, -2.977, 10.962], [15.893, -0.177, 10.962], [3.323, -3.971, 11.177], [3.1, -1.166, 11.175], [1.319, -4.154, 11.305], [1.096, -1.337, 11.304], [16.863, 1.306, 11.567], [17.087, -1.496, 11.564], [4.054, 0.332, 11.965], [4.281, -2.484, 11.951], [9.342, -3.479, 12.011], [9.116, -0.686, 12.016], [7.383, -3.65, 12.308], [7.155, -0.84, 12.332], [5.452, -3.797, 12.706], [5.211, -0.982, 12.693], [10.029, 0.803, 12.746], [10.247, -1.997, 12.764], [15.33, -3.045, 12.665], [15.104, -0.252, 12.657], [13.381, -3.163, 13.041], [13.142, -0.356, 12.97], [11.412, -3.328, 13.411], [11.183, -0.505, 13.401], [16.049, 1.228, 13.305], [16.272, -1.569, 13.309], [3.22, 0.168, 13.623], [3.396, -2.607, 13.513], [1.235, 0.018, 13.577], [1.463, -2.752, 13.511], [17.463, -2.893, 13.792], [17.232, -0.106, 13.87], [7.814, -7.139, 14.932], [8.566, -4.782, 14.9], [9.556, -2.565, 15.19], [10.885, -5.89, 15.119], [11.864, -3.58, 15.222], [12.921, -1.363, 15.244], [14.232, -4.632, 15.15], [15.115, -2.348, 15.312], [16.538, -5.668, 15.39], [17.498, -3.365, 15.547], [18.536, -1.133, 15.524], [19.873, -4.368, 15.584], [20.917, -2.12, 15.4], [21.711, 0.135, 15.239], [23.121, -3.335, 14.685], [6.198, -3.732, 14.731], [5.694, -2.066, 16.761], [6.986, -5.427, 16.694], [7.868, -3.16, 16.748], [9.263, -6.469, 16.811], [10.207, -4.216, 16.844], [11.174, -1.902, 16.882], [12.575, -5.259, 16.868], [13.494, -2.985, 16.933], [14.438, -0.671, 16.929], [15.786, -4.015, 16.975], [16.747, -1.705, 17.005], [18.187, -5.072, 17.038], [19.201, -2.748, 17.058], [20.187, -0.491, 17.014], [21.666, -3.816, 16.929], [22.594, -1.53, 16.844], [7.688, -7.073, 18.614], [8.633, -4.796, 18.614], [9.579, -2.519, 18.614], [10.964, -5.847, 18.614], [11.909, -3.57, 18.614], [12.854, -1.292, 18.614], [14.24, -4.621, 18.614], [15.185, -2.343, 18.614], [16.57, -5.672, 18.614], [17.516, -3.394, 18.614], [18.461, -1.117, 18.614], [19.846, -4.446, 18.614], [20.791, -2.168, 18.614], [21.737, 0.109, 18.614], [23.122, -3.219, 18.614], [6.303, -3.745, 18.614], [5.61, -2.081, 20.347], [6.995, -5.409, 20.347], [7.941, -3.132, 20.347], [9.326, -6.46, 20.347], [10.271, -4.183, 20.347], [11.216, -1.906, 20.347], [12.602, -5.234, 20.347], [13.547, -2.956, 20.347], [14.492, -0.679, 20.347], [15.877, -4.008, 20.347], [16.823, -1.73, 20.347], [18.208, -5.059, 20.347], [19.153, -2.781, 20.347], [20.099, -0.504, 20.347], [21.484, -3.832, 20.347], [22.429, -1.555, 20.347]]}, "notes_on_the_results": {"known_limit": "There is no Hubbard U, and no spin unless the metal is a magnet, so the oxide's metal ions at the cut face may be poorly described. ", "warnings": ["Some of the ceramic's atoms have moments in the joined cell, so its bare slab was relaxed with spin too, from those moments. That lowered it by 0.22 J/m², with moments that ended at up to 2.11 μB. The work to part allows for this, though only roughly, since the two cells' moments needn't be arranged alike. The ceramic's surface energy doesn't."]}, "run_times": ["search of a film's placings with PET-MAD (152 atoms): 233 s on 16 vCPUs (AMD EPYC).", "r²SCAN+rVV10 relaxation of a slab, 6 runs (152 atoms): 728 to 7,425 s each on 60 vCPUs (AMD EPYC, Intel Xeon).", "r²SCAN+rVV10 relaxation of a slab, 5 runs (64 to 88 atoms): 119 to 3,969 s each on 16 vCPUs (AMD EPYC, Intel Xeon)."]}